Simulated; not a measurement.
{"formula": "Ca13Nb3Si8O36", "space_group": "P1", "property": "relaxed structure and formation energy", "method": {"name": "r²SCAN", "program": "dft", "known_error": "On oxides and halides in our tests, it missed measured formation enthalpies by 0.07 eV per atom and volumes by 1% on average. Its competing phases and elements may have used any of our builds. Put on one zero, their energies agreed within 0.13 meV per atom in nine of ten, but about one magnetic run in fifty ended in another state."}, "notes": ["The hull is built from a list of measured and predicted phases of these elements, in the same method. Most of those were relaxed by a learned potential and then loosely by DFT, which in a few left the potential's cell as it was.", "In our tests the cohesive energies of 22 transition metals missed by 0.4 eV per atom on average, and a compound carries its elements' errors in proportion.", "A label such as Ca1 counts that element's sites, in the structure's order.", "Our list of phases has no other structure of this formula, so none was compared.", "The relaxed crystal is itself among the listed phases, one from the Materials Project.", "r²SCAN can choose the wrong magnetic order, or give one to a crystal that really has none."], "caution": "Some of these results are doubtful; see the notes after them.", "structure": {"cell": {"a": 7.306, "b": 10.432, "c": 10.824, "alpha": 89.8, "beta": 70.73, "gamma": 89.8}, "sites": [["Ca", "1a", 0, 0, 0], ["Ca", "1a", -0.0018, 0.3092, 0.4978], ["Ca", "1a", 0.1333, 0.5187, 0.7359], ["Ca", "1a", 0.2931, 0.018, 0.4012], ["Ca", "1a", 0.3126, 0.2794, 0.8824], ["Ca", "1a", 0.4256, 0.8043, 0.641], ["Ca", "1a", 0.4436, 0.5006, 0.1321], ["Ca", "1a", 0.4965, 0.3196, 0.5091], ["Ca", "1a", 0.4978, -0.0001, 0.0084], ["Ca", "1a", 0.6137, 0.5275, 0.7614], ["Ca", "1a", 0.6419, 0.7834, 0.2421], ["Ca", "1a", 0.9298, 0.4883, 0.1496], ["Ca", "1a", 0.9286, 0.8051, 0.6408], ["Nb", "1a", 0.1225, 0.7888, 0.2523], ["Nb", "1a", 0.8134, 0.0135, 0.3852], ["Nb", "1a", 0.8173, 0.2922, 0.8795], ["Si", "1a", 0.1961, 0.0949, 0.6812], ["Si", "1a", 0.1973, 0.2097, 0.1885], ["Si", "1a", 0.3031, 0.7265, 0.9487], ["Si", "1a", 0.3052, 0.5934, 0.4417], ["Si", "1a", 0.626, 0.22, 0.1957], ["Si", "1a", 0.6253, 0.0736, 0.6994], ["Si", "1a", 0.7377, 0.7104, 0.9608], ["Si", "1a", 0.74, 0.5941, 0.449], ["O", "1a", 0.0008, 0.9033, 0.4271], ["O", "1a", 0.039, 0.1462, 0.816], ["O", "1a", 0.0415, 0.1512, 0.3219], ["O", "1a", 0.1589, 0.6671, 0.087], ["O", "1a", 0.1732, 0.9476, 0.6461], ["O", "1a", 0.1792, 0.3614, 0.1708], ["O", "1a", 0.2013, 0.6813, 0.5669], ["O", "1a", 0.215, 0.1326, 0.0562], ["O", "1a", 0.2227, 0.18, 0.551], ["O", "1a", 0.2535, 0.4454, 0.4746], ["O", "1a", 0.2801, 0.8791, 0.9456], ["O", "1a", 0.284, 0.6411, 0.3038], ["O", "1a", 0.3069, 0.659, 0.815], ["O", "1a", 0.3528, 0.885, 0.2183], ["O", "1a", 0.4002, 0.1731, 0.2197], ["O", "1a", 0.4, 0.1121, 0.714], ["O", "1a", 0.4075, 0.4016, 0.7076], ["O", "1a", 0.5154, 0.6795, 0.9586], ["O", "1a", 0.5405, 0.6178, 0.4106], ["O", "1a", 0.5785, 0.3806, 0.9432], ["O", "1a", 0.5835, 0.9182, 0.4348], ["O", "1a", 0.6391, 0.3709, 0.2113], ["O", "1a", 0.6475, 0.1464, 0.8257], ["O", "1a", 0.6485, 0.9224, 0.708], ["O", "1a", 0.6663, 0.1457, 0.3171], ["O", "1a", 0.7121, 0.6665, 0.5848], ["O", "1a", 0.7341, 0.6257, 0.0879], ["O", "1a", 0.7476, 0.1605, 0.0535], ["O", "1a", 0.7515, 0.8598, 0.9987], ["O", "1a", 0.7567, 0.1285, 0.5544], ["O", "1a", 0.7833, 0.4435, 0.45], ["O", "1a", 0.8726, 0.6637, 0.8191], ["O", "1a", 0.8861, 0.372, 0.7166], ["O", "1a", 0.8895, 0.6664, 0.3215], ["O", "1a", 0.9149, 0.9206, 0.2183], ["O", "1a", 0.9924, 0.3846, 0.9381]], "relaxed_in": "r²SCAN", "before_relaxation": {"source": "a calculated one from the Materials Project", "space_group": "P1", "cell": {"a": 7.382, "b": 10.536, "c": 10.993, "alpha": 89.95, "beta": 70.62, "gamma": 89.82}, "sites": [["Ca", "1a", 0, 0, 0], ["Ca", "1a", 0.0013, 0.3102, 0.4952], ["Ca", "1a", 0.135, 0.5217, 0.7345], ["Ca", "1a", 0.2935, 0.0191, 0.3966], ["Ca", "1a", 0.3129, 0.2798, 0.8792], ["Ca", "1a", 0.4292, 0.8047, 0.6334], ["Ca", "1a", 0.4434, 0.5012, 0.1272], ["Ca", "1a", 0.4953, 0.3198, 0.5104], ["Ca", "1a", 0.4997, 0.0018, 0.006], ["Ca", "1a", 0.6173, 0.5275, 0.7548], ["Ca", "1a", 0.6448, 0.7823, 0.2372], ["Ca", "1a", 0.9298, 0.488, 0.1426], ["Ca", "1a", 0.9315, 0.8059, 0.6341], ["Nb", "1a", 0.1267, 0.7878, 0.2475], ["Nb", "1a", 0.8106, 0.0161, 0.3815], ["Nb", "1a", 0.8179, 0.2921, 0.8754], ["Si", "1a", 0.1954, 0.0939, 0.6783], ["Si", "1a", 0.1957, 0.212, 0.1854], ["Si", "1a", 0.306, 0.727, 0.9454], ["Si", "1a", 0.3112, 0.5933, 0.4378], ["Si", "1a", 0.6241, 0.2214, 0.1923], ["Si", "1a", 0.6247, 0.0735, 0.6955], ["Si", "1a", 0.74, 0.7113, 0.9546], ["Si", "1a", 0.7445, 0.5928, 0.4457], ["O", "1a", 0.0072, 0.9012, 0.4163], ["O", "1a", 0.0375, 0.1435, 0.8135], ["O", "1a", 0.0392, 0.1544, 0.3184], ["O", "1a", 0.1643, 0.6646, 0.0829], ["O", "1a", 0.1749, 0.947, 0.641], ["O", "1a", 0.1778, 0.3635, 0.167], ["O", "1a", 0.2057, 0.6805, 0.563], ["O", "1a", 0.2151, 0.1344, 0.0534], ["O", "1a", 0.2222, 0.1798, 0.5495], ["O", "1a", 0.2594, 0.4452, 0.4686], ["O", "1a", 0.2797, 0.8795, 0.951], ["O", "1a", 0.2911, 0.6435, 0.3012], ["O", "1a", 0.3065, 0.6649, 0.8108], ["O", "1a", 0.3572, 0.8846, 0.2136], ["O", "1a", 0.3971, 0.1755, 0.2181], ["O", "1a", 0.3981, 0.1122, 0.7126], ["O", "1a", 0.4055, 0.4033, 0.7072], ["O", "1a", 0.5191, 0.6773, 0.9511], ["O", "1a", 0.547, 0.6181, 0.4056], ["O", "1a", 0.5782, 0.3812, 0.9385], ["O", "1a", 0.5809, 0.9187, 0.427], ["O", "1a", 0.6402, 0.3725, 0.2043], ["O", "1a", 0.6467, 0.1455, 0.8218], ["O", "1a", 0.6495, 0.9223, 0.7007], ["O", "1a", 0.6622, 0.1486, 0.3141], ["O", "1a", 0.7152, 0.6682, 0.5799], ["O", "1a", 0.737, 0.6267, 0.0808], ["O", "1a", 0.7447, 0.1591, 0.0515], ["O", "1a", 0.7525, 0.8606, 0.9931], ["O", "1a", 0.7552, 0.1301, 0.5518], ["O", "1a", 0.7804, 0.4422, 0.4544], ["O", "1a", 0.8754, 0.6658, 0.8128], ["O", "1a", 0.8897, 0.3727, 0.7128], ["O", "1a", 0.8985, 0.6595, 0.3173], ["O", "1a", 0.9188, 0.9141, 0.2156], ["O", "1a", 0.9935, 0.3847, 0.9346]]}}, "values": {"formation_energy_eV_per_atom": -3.25, "energy_above_hull_meV_per_atom": 12, "cohesive_energy_eV_per_atom": 6.35, "band_gap_eV": 0.87, "gap_is_direct": false, "least_direct_gap_eV": 0.89, "density_g_per_cm3": 3.41, "volume_Å3_per_atom": 12.98, "magnetic_order": "ferromagnetic", "kind_of_order_is_decided_in_this_method": false, "net_moment_μB_per_formula_unit": 1.0, "dimensions_of_bonding": 3, "is_polar": true, "nearest_neighbours_Å": {"Si–O": 1.59, "Nb–O": 1.86, "Ca–O": 2.19}, "neighbours": {"Ca1 and Ca2": "6 O at 2.28 to 2.52 Å [CaO₆ octahedron, uneven bonds, angles 65 to 116°]", "Ca3, Ca7 and Ca10": "7 O at 2.22 to 2.87 Å [more O from 3.30 Å]", "Ca4 and Ca11": "8 O at 2.28 to 2.90 Å", "Ca5": "8 O (7 at 2.19 to 2.72 and 1 at 3.07 Å)", "Ca6": "6 O at 2.34 to 2.45 Å [CaO₆ octahedron, angles 75 to 108°; 1 more O at 3.06 Å]", "Ca8": "8 O (4 at 2.20 to 2.40 and 4 at 2.73 to 3.09 Å) [1 more O at 3.27 Å]", "Ca9": "7 O at 2.30 to 2.82 Å [1 more O at 3.18 Å]", "Ca12": "7 O (6 at 2.27 to 2.58 and 1 at 3.10 Å) [1 more O at 3.55 Å]", "Ca13": "6 O at 2.28 to 2.42 Å [CaO₆ octahedron, angles 78 to 108°]", "Nb1": "6 O at 1.89 to 2.17 Å [NbO₆ octahedron, uneven bonds, angles 72 to 107°]", "Nb2": "6 O at 1.87 to 2.14 Å [NbO₆ octahedron, uneven bonds, angles 79 to 105°]", "Nb3": "6 O (3 at 1.86 to 1.89 and 3 at 2.16 to 2.25 Å) [NbO₆ octahedron, uneven bonds, angles 77 to 106°]", "Si1, Si2, Si3, Si4, Si5, Si6, Si7 and Si8": "4 O at 1.59 to 1.67 Å [SiO₄ tetrahedron, angles 97 to 119°]", "O1 and O35": "2 Nb at 1.95 to 2.17 Å and 2 Ca at 2.38 to 2.42 Å", "O2, O3, O23 and O25": "1 Si at 1.62 to 1.63 Å, 1 Nb at 2.03 to 2.16 Å (Si–O–Nb 139 to 151°) and 2 Ca at 2.45 to 2.90 Å", "O4, O12 and O30": "1 Si at 1.63 to 1.65 Å, 1 Nb at 2.12 to 2.14 Å and 2 Ca (1 at 2.35 to 2.52 and 1 at 2.87 to 2.90 Å)", "O5, O7, O8, O9, O13, O26, O27, O29 and O32": "1 Si at 1.60 to 1.63 Å and 3 Ca at 2.27 to 2.61 Å", "O6, O10, O22 and O31": "1 Si at 1.59 to 1.60 Å and 3 Ca (2 at 2.28 to 2.37 and 1 at 2.78 to 3.10 Å)", "O11 and O24": "1 Si at 1.59 to 1.60 Å and 2 Ca at 2.28 to 2.34 Å", "O14, O20, O21, O33 and O36": "1 Nb at 1.86 to 1.89 Å and 3 Ca at 2.32 to 2.51 Å", "O15": "2 Si at 1.66 and 1.67 Å (144° apart) and 2 Ca at 2.46 and 2.82 Å", "O16 and O19": "2 Si at 1.65 to 1.66 Å (150 to 153° apart) and 1 Ca at 2.44 to 2.45 Å", "O17": "4 Ca at 2.19 to 2.28 Å", "O18": "2 Si at 1.66 and 1.67 Å (152° apart) and 2 Ca at 2.57 Å", "O28 and O34": "1 Si at 1.63 Å, 1 Nb at 2.06 to 2.25 Å and 2 Ca at 2.41 to 2.64 Å"}, "shortest_distances_of_other_pairs_Å": {"Ca–Si": 2.99, "Si–Si": 3.16, "Nb–Si": 3.18, "Nb–Nb": 3.24, "Ca–Nb": 3.31, "Ca–Ca": 3.37}, "lowest_mixture_of_other_formulas": [{"formula": "Ca8Si5O18", "space_group": "Pbcn", "share_of_atoms": 0.388, "formation_energy_eV_per_atom": -3.312, "structure_is_from": "the Materials Project"}, {"formula": "CaSiO3", "space_group": "P-1", "share_of_atoms": 0.354, "formation_energy_eV_per_atom": -3.277, "structure_is_from": "the Materials Project"}, {"formula": "Ca2Nb2O7", "space_group": "P2_1", "share_of_atoms": 0.229, "formation_energy_eV_per_atom": -3.2, "structure_is_from": "the Materials Project"}, {"formula": "CaNb2O4", "space_group": "Pbcm", "share_of_atoms": 0.029, "formation_energy_eV_per_atom": -2.928, "structure_is_from": "the Materials Project"}], "energy_above_that_mixture_meV_per_atom": 12}, "notes_on_the_results": {"notes": ["DFT reaches this structure both by itself and after a learned potential has taken the relaxation's first steps. No distortion of lower symmetry was looked for, except any that an order of spins or orbitals brings, so the crystal may be unstable against one.", "Through its 6 to 8 O, each Ca shares edges with 4 to 7 Ca, 0 to 3 Nb and 0 to 3 Si, and corners with 0 to 2 Ca, 0 to 2 Nb and 0 to 5 Si. Through their 6 O, Nb1 and Nb2 each share edges with 5 Ca and 1 Nb, and corners with 3 Ca and 3 Si. Through its 6 O, Nb3 shares edges with 6 Ca, and corners with 3 Ca and 3 Si. Through its 4 O, each Si shares edges with 2 to 3 Ca, and corners with 3 to 5 Ca, 0 to 2 Nb and 1 Si (Si–O–Si 144 to 153°).", "The formation energy is relative to fcc Ca, bcc Nb, diamond Si and O₂ molecules.", "The magnetic order is undecided, since the lowest states are too close to rank with confidence. The spins lie 7.3 Å or more apart and hardly couple, so they would be paramagnetic at all but the lowest temperatures.", "The band gap is indirect, from the zone-boundary point k = (0, 0.5, 0) to the zone-boundary point k = (0.5, 0, 0). Both edges of the gap belong to the majority spin. The least direct gap within one spin lies at the zone-boundary point k = (0.5, 0, 0). Here k is in the reciprocal axes of the conventional cell.", "Without a U, the gap in r²SCAN of a compound with moments on an open d shell can be several times too narrow."]}, "run_times": {"relaxation_and_ground_state": ["The learned potential PET-MAD, first guess at the structure, which DFT may not use (60 atoms): 31 s on 4 vCPUs (Intel Xeon).", "r²SCAN single point, 2 runs (60 atoms, spin-polarised): 67 s (12 k-points) and 3.5 min (18 k-points) on 4 vCPUs (Intel Xeon 6975P-C).", "r²SCAN single point, 3 runs (spin-polarised): from 78 s (60 atoms, 48 k-points) to 3.0 min (120 atoms, 24 k-points) on 16 vCPUs (AMD EPYC), summing to 6.9 min.", "r²SCAN single point (60 atoms, 48 k-points, spin-polarised): 6 s on one H100 GPU.", "r²SCAN relaxation, 2 runs (60 atoms, spin-polarised): 94 s (12 k-points, 8 steps) and 4.0 min (24 k-points, 11 steps) on 16 vCPUs (AMD EPYC).", "r²SCAN single point, 13 runs (light settings): from 20 s (60 atoms, 24 k-points) to 2.3 min (120 atoms, 16 k-points, spin-polarised) on 16 vCPUs (AMD EPYC), summing to 17 min.", "r²SCAN single point with band energies (60 atoms, 48 k-points, bands at 130 k-points, spin-polarised): 6.2 min on 16 vCPUs (AMD EPYC).", "r²SCAN single point with band energies (60 atoms, 48 k-points, bands at 62 k-points, spin-polarised): 9 s on one H100 GPU.", "Together these used 10 vCPU-hours and 15 s of an H100."]}}